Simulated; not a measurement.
{"series": "Guests making the same hops into vacancies of amorphous Ta₅₀C₂₅N₂₅, in which only the guest changes", "guest": "Al", "host": "amorphous Ta₅₀C₂₅N₂₅", "what": "One Al atom on a site of Ta, hopping into a vacancy of that site's element beside it. A real glass needn't diffuse by vacancies, which can close up, above all when it's warm.", "method": "Plane-wave PAW DFT in our DFT code, in neutral cells at the host's own lattice, with a Gaussian smearing of 0.1 eV and no vibrational terms. r²SCAN relaxed the atoms to about 0.025 eV/Å, and ran climbing-image elastic bands to 0.06, at the one k-point (¼, ¼, ¼) and without the program's default test that a top has only one unstable direction. Its energies are single points with a search for lower electronic states, on a shifted 2×2×2 mesh, with a smooth cutoff centred on 510 eV, and are extrapolated to no smearing. PBEsol and RPBE have the same structures, scaled to the host's volume in that functional, with no relaxation or search of their own, so a very low barrier can come out negative. They start from r²SCAN's state, or for a foreign guest from V to Ni afresh, with a moment on it.", "search": "The learned potential PET-MAD-S 1.6 tried 24 random vacancies, each with up to three of its nearest like atoms. 22 stayed open at both ends of a hop with a barrier, and each took its easiest such hop. r²SCAN ran 12 of them for the host's own atom, and these are among those that it confirmed. So they aren't a fair sample of all its sites, and probably favour that atom over a guest. A guest starts from that atom's band. The potential also relaxed three bowed paths for it, and r²SCAN ran the lowest that went another way, if that was about as low. Other neighbours' hops, and the vacancy's way back round the guest, weren't tried.", "definitions": "The substitution energy is that of exchanging a host atom for the guest, with both elements as reservoirs. It and the binding count from any lower state to which the host relaxed once its atom was put back (host_settled_by_eV). A vacancy's formation energy is against its own element too. The binding is positive where the guest makes the vacancy cheaper to form. The barrier is the path's top over its start. The activation over the host's own atom is the guest's barrier, less that atom's on the same hop and less the binding. An element's reference is its crystal, relaxed in each functional: face-centred cubic Al; body-centred cubic Ta. A rate is (kT/h) exp(−barrier/kT), with that prefactor assumed, for a guest that is already at the start. It ignores the hop back, and so is no rate of diffusion. Neighbours lie within 0.45 Å of the sum of the two covalent radii. Charges and volumes are Bader's, and are null where the program warned of unstable basins at or beside the guest, and for Be, whose charges proved erratic. Moments are Hirshfeld's, and in a host that is otherwise no magnet a small one on the cell alone may be an artefact. atoms_near lists those within 3.6 Å of the guest, by their x, y and z from it in Å. band is at the one k-point, and gives each image's distance of the guest from its start in Å, and its energy in eV. Of the other bands, an unfinished one was usually stopped as too high, so its top is no saddle, and one to no well ends under 0.05 eV below its top. band's_warnings are the program's own codes. estimated_change_at_a_relaxed_volume_eV comes from the pressures and the bulk modulus, and isn't included in any value.", "lab_check": "This sort of host hasn't been checked. In metallic glasses, changes between guests in the main method's mean activation over the host's own atom missed those in measured activation energies of diffusion by 105% of their size.", "known_errors": "Sites differ, and one guest's barriers in one host scatter by a median 60% of their mean. A missed path leaves a barrier too high. Twice as many bowed paths from another seed moved 48 barriers by a mean of 0.000 eV (0.0% of their mean size). Going from the one k-point to the mesh moved 1309 barriers of voids and vacancies by a mean of 0.05 eV (5% of their mean size), and a 3×3×3 mesh then moved 16 voids' barriers by a mean of 0.02 eV (1% of their mean size). VASP's r²SCAN, on the same structures, differed from 23 barriers by a mean of 0.005 eV (0.5% of their mean size). The test of a top's order left 13 voids' barriers unchanged, 12 of them in metallic glasses. Three more, in trial cells of nitrides, gave no comparison, as the repeat found a lower start. No larger cell was tried.", "the_host": {"cells": "3 periodic cells with no surface, chosen from four or five for a low energy and no strong Bragg peak, though so small a cell can be partly ordered or demixed. Learned potentials quenched them from the melt (NEP89, under 1 GPa, at about 800 K/ps; PET-MAD-S 1.6 at about 400 K/ps), with springs to keep hot anions from pairing. The learned PET-MAD-S 1.6 annealed each briefly and kept whichever of 370 or more local disturbances, swaps of unlike atoms among them, lowered it, and r²SCAN relaxed it to about zero stress. Such a glass can still settle further, and a deposited film can be more porous, less pure or crystalline.", "atoms_in_a_cell": {"C": 28, "N": 28, "Ta": 56}, "in_r²SCAN_without_spin": {"density_g_cm3": 13.26, "one_cell's_rough_bulk_modulus_GPa": 240, "states_at_the_Fermi_level_per_eV_and_atom": 0.29, "mean_Bader_charges_e": {"C": -1.75, "N": -1.7, "Ta": 1.73}}}, "over_the_hops": {"on_Ta_sites": {"substitution_energy_eV": {"count": 4, "mean": {"r²SCAN": 1.02, "PBEsol": 1.13, "RPBE": 1.01}, "r²SCAN's_range": [0.74, 1.34], "r²SCAN's_standard_error": 0.16, "methods'_agreement_beyond_0.05_eV": {"on_each_member's_sign": {"agree": 4, "disagree": 0}, "on_each_pair's_order": {"agree": 4, "disagree": 0, "too_close_to_tell": 2}}}, "binding_to_the_vacancy_eV": {"count": 1, "mean": {"r²SCAN": 0.26, "PBEsol": 0.16, "RPBE": 0.23}, "methods'_agreement_beyond_0.05_eV": {"on_each_member's_sign": {"agree": 1, "disagree": 0}}}, "barrier_eV": {"count": 2, "mean": {"r²SCAN": 0.16, "PBEsol": 0.05, "RPBE": 0.1}, "r²SCAN's_range": [0.13, 0.2], "r²SCAN's_standard_error": 0.03, "methods'_agreement_beyond_0.05_eV": {"on_each_member's_sign": {"agree": 1, "disagree": 0, "too_close_to_tell": 1}, "on_each_pair's_order": {"agree": 0, "disagree": 0, "too_close_to_tell": 1}}}, "activation_over_the_host's_own_atom_eV": {"count": 1, "mean": {"r²SCAN": -1.88, "PBEsol": -1.88, "RPBE": -1.76}, "methods'_agreement_beyond_0.05_eV": {"on_each_member's_sign": {"agree": 1, "disagree": 0}}}}}, "hops": [{"hop": 1, "cell": 1, "between_sites_of": "Ta", "no_barrier": "The guest hardly rests at its start, as its path rises by under 0.05 eV, on the band or in the single points.", "no_binding": "The pair falls from its start with hardly any barrier, so that is no resting place.", "substitution_energy_eV": {"r²SCAN": 0.76, "PBEsol": 0.86, "RPBE": 0.79}, "barrier_of_the_host's_own_atom_eV": {"r²SCAN": 1.54, "PBEsol": 1.58, "RPBE": 1.54}, "vacancy's_formation_energy_with_no_guest_eV": {"r²SCAN": 2.7, "PBEsol": 3.16, "RPBE": 2.43}, "in_r²SCAN": {"with_no_vacancy": {"distance_from_the_site_Å": 0.1, "neighbours": {"C": {"count": 3, "shortest_Å": 2.0, "mean_Å": 2.11}, "Ta": {"count": 9, "shortest_Å": 2.77, "mean_Å": 2.99}}, "charge_e": 1.79, "volume_Å³": 7.2, "moment_μB": 0.0}, "at_the_start": {"neighbours": {"C": {"count": 2, "shortest_Å": 2.0, "mean_Å": 2.02}, "Ta": {"count": 7, "shortest_Å": 2.86, "mean_Å": 2.98}}, "charge_e": 1.62, "volume_Å³": 9.0, "moment_μB": 0.0, "atoms_near": "C 0.10 -1.20 -1.60; C 0.65 1.85 0.55; C -2.17 -1.25 0.50; Ta 1.37 0.77 2.39; Ta -2.73 0.62 -0.60; Ta -0.33 0.46 -2.83; Ta 0.55 -2.82 -0.50; Ta -1.85 -0.12 2.31; Ta -0.30 2.84 -1.16; Ta -1.00 2.63 1.65; Ta -2.06 -2.22 -1.55; C 1.09 1.85 -2.65; Ta 1.41 -2.19 2.27; N -1.98 1.93 -2.12; C -2.92 1.52 1.39"}}}, {"hop": 2, "cell": 2, "between_sites_of": "Ta", "no_barrier": "From both sites the guest relaxed to within 1 Å of one place, so it makes no hop between them.", "no_binding": "The guest's places with and without the vacancy are 1.3 Å apart, so the difference between two sites might count as binding.", "doubts": ["At the start, the guest lies over 1 Å from its place in the hop of the host's own atom."], "substitution_energy_eV": {"r²SCAN": 1.34, "PBEsol": 1.46, "RPBE": 1.27}, "barrier_of_the_host's_own_atom_eV": {"r²SCAN": 1.11, "PBEsol": 1.12, "RPBE": 0.91}, "vacancy's_formation_energy_with_no_guest_eV": {"r²SCAN": 2.4, "PBEsol": 2.93, "RPBE": 2.15}, "in_r²SCAN": {"with_no_vacancy": {"distance_from_the_site_Å": 0.4, "neighbours": {"C": {"count": 3, "shortest_Å": 2.12, "mean_Å": 2.21}, "N": {"count": 2, "shortest_Å": 1.94, "mean_Å": 2.14}, "Ta": {"count": 6, "shortest_Å": 2.78, "mean_Å": 2.9}}, "charge_e": 2.31, "volume_Å³": 4.7, "moment_μB": 0.0}, "at_the_start": {"neighbours": {"C": {"count": 3, "shortest_Å": 2.01, "mean_Å": 2.03}, "Ta": {"count": 4, "shortest_Å": 2.96, "mean_Å": 3.16}}, "charge_e": 2.26, "volume_Å³": 7.0, "moment_μB": 0.0, "atoms_near": "C 0.16 -1.44 -1.39; C -0.60 1.31 -1.43; C -0.33 1.15 1.65; C 0.35 2.45 -1.53; Ta -0.97 2.78 0.30; C -0.51 -2.94 0.89; Ta -1.08 -0.43 -2.90; N -2.97 -0.91 -0.75; Ta 0.66 0.06 3.18; C 2.45 -2.02 0.86; Ta -1.62 -2.73 -0.94; C 2.82 0.13 -1.76; Ta 1.29 -3.08 -0.62; N -2.84 -1.07 1.90; Ta -2.61 0.91 2.27"}}}, {"hop": 3, "cell": 2, "between_sites_of": "Ta", "no_binding": "The guest's places with and without the vacancy are 1.0 Å apart, so the difference between two sites might count as binding.", "doubts": ["Some of these results are doubtful; see the notes after them."], "barrier_eV": {"r²SCAN": 0.2, "PBEsol": 0.04, "RPBE": 0.12}, "end_over_start_eV": {"r²SCAN": 0.18, "PBEsol": -0.02, "RPBE": 0.07}, "substitution_energy_eV": {"r²SCAN": 1.24, "PBEsol": 1.27, "RPBE": 1.22}, "barrier_of_the_host's_own_atom_eV": {"r²SCAN": 0.99, "PBEsol": 0.83, "RPBE": 0.94}, "vacancy's_formation_energy_with_no_guest_eV": {"r²SCAN": 2.45, "PBEsol": 3.0, "RPBE": 2.22}, "log10_of_the_hop's_rate_per_s": {"100 °C": {"r²SCAN": 10.2, "PBEsol": 12.3, "RPBE": 11.3, "spread": 2.1}, "400 °C": {"r²SCAN": 11.7, "PBEsol": 12.8, "RPBE": 12.3, "spread": 1.1}}, "in_r²SCAN": {"with_no_vacancy": {"distance_from_the_site_Å": 0.1, "neighbours": {"C": {"count": 3, "shortest_Å": 1.98, "mean_Å": 2.21}, "N": {"count": 1, "shortest_Å": 1.97, "mean_Å": 1.97}, "Ta": {"count": 9, "shortest_Å": 2.81, "mean_Å": 3.03}}, "charge_e": 2.0, "volume_Å³": 6.5, "moment_μB": 0.0}, "at_the_start": {"neighbours": {"C": {"count": 2, "shortest_Å": 2.03, "mean_Å": 2.06}, "N": {"count": 1, "shortest_Å": 1.95, "mean_Å": 1.95}, "Ta": {"count": 6, "shortest_Å": 2.86, "mean_Å": 3.07}}, "charge_e": 2.2, "volume_Å³": 6.1, "moment_μB": 0.0, "atoms_near": "N 1.30 -0.34 1.42; C -1.30 -0.27 1.54; C -1.10 -1.09 -1.39; C 1.83 -0.19 -1.60; Ta 2.76 0.76 0.08; Ta -2.58 -1.33 0.12; Ta -1.82 1.31 -2.00; C -1.03 2.78 -0.64; Ta 0.98 1.71 -2.36; Ta -0.06 -1.38 2.96; Ta 0.70 -1.42 -2.93; C -2.72 -0.05 2.01; N -3.34 0.60 -0.56; C 2.01 2.28 1.63"}, "at_the_top": {"neighbours": {"C": {"count": 2, "shortest_Å": 2.0, "mean_Å": 2.13}, "N": {"count": 1, "shortest_Å": 2.04, "mean_Å": 2.04}, "Ta": {"count": 5, "shortest_Å": 2.8, "mean_Å": 3.04}}, "charge_e": 2.04, "volume_Å³": 6.8, "moment_μB": 0.0, "atoms_near": "C -1.25 -0.95 1.24; N 1.35 -1.06 1.11; C -0.93 1.88 -0.86; Ta 2.79 -0.05 -0.26; C -1.09 -1.90 -1.76; C 2.04 1.51 1.30; Ta -1.76 0.47 -2.32; C 1.94 -0.98 -2.00; Ta 1.03 0.88 -2.71; Ta -2.44 -2.06 -0.22; Ta -1.39 0.48 2.86; C -2.67 -0.77 1.71; N -0.88 2.31 2.15; Ta 0.00 -2.12 2.62; N -3.29 -0.16 -0.88; Ta 2.12 0.06 2.74; Ta 2.03 2.93 -0.14"}, "moving_most_across_the_top": "the guest", "at_the_end": {"neighbours": {"C": {"count": 2, "shortest_Å": 2.03, "mean_Å": 2.1}, "N": {"count": 1, "shortest_Å": 2.07, "mean_Å": 2.07}, "Ta": {"count": 6, "shortest_Å": 2.78, "mean_Å": 3.1}}, "charge_e": 2.14, "volume_Å³": 6.2, "moment_μB": 0.0}, "jump_Å": 1.23, "neighbours_left_behind": 4, "other_atoms_that_moved_over_1_Å": [], "band": [[0.0, 0.0], [0.2, 0.04], [0.4, 0.11], [0.7, 0.2], [0.8, 0.21], [1.0, 0.2], [1.2, 0.19]], "moved_with_spin": false, "rise_in_the_cell's_pressure_from_start_to_top_GPa": -0.12, "estimated_change_at_a_relaxed_volume_eV": {"barrier": -0.01}}, "notes_on_the_results": {"doubts": ["The end lies under 0.05 eV below the top, on the band or in the single points, so the guest may fall straight back."]}}, {"hop": 4, "cell": 3, "between_sites_of": "Ta", "doubts": ["Some of these results are doubtful; see the notes after them."], "barrier_eV": {"r²SCAN": 0.13, "PBEsol": 0.07, "RPBE": 0.08}, "end_over_start_eV": {"r²SCAN": 0.11, "PBEsol": -0.05, "RPBE": 0.03}, "substitution_energy_eV": {"r²SCAN": 0.74, "PBEsol": 0.95, "RPBE": 0.76}, "binding_to_the_vacancy_eV": {"r²SCAN": 0.26, "PBEsol": 0.16, "RPBE": 0.23}, "activation_over_the_host's_own_atom_eV": {"r²SCAN": -1.88, "PBEsol": -1.88, "RPBE": -1.76}, "barrier_of_the_host's_own_atom_eV": {"r²SCAN": 1.76, "PBEsol": 1.78, "RPBE": 1.61}, "vacancy's_formation_energy_with_no_guest_eV": {"PBEsol": 3.62, "RPBE": 2.88}, "log10_of_the_hop's_rate_per_s": {"100 °C": {"r²SCAN": 11.1, "PBEsol": 12.0, "RPBE": 11.8, "spread": 0.9}, "400 °C": {"r²SCAN": 12.2, "PBEsol": 12.6, "RPBE": 12.5, "spread": 0.4}}, "in_r²SCAN": {"with_no_vacancy": {"distance_from_the_site_Å": 0.4, "neighbours": {"N": {"count": 4, "shortest_Å": 1.89, "mean_Å": 1.92}, "Ta": {"count": 6, "shortest_Å": 2.77, "mean_Å": 2.96}}, "charge_e": 2.45, "volume_Å³": 3.9, "moment_μB": 0.0}, "at_the_start": {"neighbours": {"C": {"count": 1, "shortest_Å": 2.01, "mean_Å": 2.01}, "N": {"count": 3, "shortest_Å": 1.85, "mean_Å": 1.92}, "Ta": {"count": 4, "shortest_Å": 2.75, "mean_Å": 3.12}}, "charge_e": 2.48, "volume_Å³": 4.0, "moment_μB": 0.0, "atoms_near": "N -0.92 -1.60 0.04; N 1.68 -0.45 0.68; C -1.15 1.20 1.14; N -0.01 1.26 -1.61; Ta -0.33 2.73 0.03; N 1.45 -1.58 -1.92; Ta -0.36 -2.72 -1.68; Ta -2.91 -1.33 -0.35; N -1.91 -1.16 -2.35; Ta 3.18 -0.47 -0.71; Ta 1.85 -2.42 1.51; N -3.49 0.56 -0.58; Ta -1.20 -3.09 1.39"}, "at_the_top": {"neighbours": {"C": {"count": 1, "shortest_Å": 1.91, "mean_Å": 1.91}, "N": {"count": 2, "shortest_Å": 1.81, "mean_Å": 1.81}, "Ta": {"count": 4, "shortest_Å": 2.84, "mean_Å": 3.16}}, "charge_e": 2.44, "volume_Å³": 4.6, "moment_μB": 0.0, "atoms_near": "N 1.74 -0.39 0.30; N -0.90 -1.53 -0.36; C -1.17 1.31 0.74; N -0.17 1.60 -2.21; Ta -0.30 2.78 -0.46; N 1.48 -1.47 -2.35; Ta -2.88 -1.21 -0.77; Ta 1.91 -2.37 1.11; Ta -0.33 -2.58 -2.10; Ta -1.17 -3.03 0.98; Ta 3.18 -0.37 -1.15; C 1.61 -1.07 2.84; Ta 2.92 0.38 1.87; N -1.87 -1.02 -2.77; N -1.60 -1.83 2.63"}, "moving_most_across_the_top": "the guest", "at_the_end": {"neighbours": {"C": {"count": 1, "shortest_Å": 1.95, "mean_Å": 1.95}, "N": {"count": 2, "shortest_Å": 1.88, "mean_Å": 1.92}, "Ta": {"count": 6, "shortest_Å": 2.93, "mean_Å": 3.16}}, "charge_e": 2.38, "volume_Å³": 4.7, "moment_μB": 0.0}, "jump_Å": 1.55, "neighbours_left_behind": 3, "other_atoms_that_moved_over_1_Å": [], "band": [[0.0, 0.0], [0.2, 0.09], [0.5, 0.13], [0.9, 0.11], [1.2, 0.1], [1.4, 0.1], [1.6, 0.08]], "moved_with_spin": false, "rise_in_the_cell's_pressure_from_start_to_top_GPa": 0.28, "estimated_change_at_a_relaxed_volume_eV": {"barrier": 0.0}}, "notes_on_the_results": {"doubts": ["The end lies under 0.05 eV below the top, on the band or in the single points, so the guest may fall straight back."]}}], "run_times": ["r²SCAN relaxations and elastic bands in our DFT code, for a hop into a vacancy, 8 runs (111 atoms): 22 to 48 s each on one H200.", "searches for lower electronic states, and single points in r²SCAN, PBEsol and RPBE, in our DFT code, 14 runs (111 to 112 atoms): 37 to 133 s each on one H200.", "a search for paths on the learned potential PET-MAD-S 1.6, 4 runs (111 atoms): 326 to 580 s each on 4 vCPUs (AMD EPYC, Intel Xeon).", "r²SCAN relaxations in our DFT code, of a guest on the host's site, 4 runs (112 atoms): 190 to 330 s each on 8 vCPUs (AMD EPYC).", "r²SCAN relaxation of an element's crystal in our DFT code, 2 runs (1 atoms): 6 to 11 s each on 8 vCPUs (AMD EPYC).", "PBEsol relaxation of an element's crystal in our DFT code, 2 runs (1 atoms): 5 to 8 s each on 8 vCPUs (AMD EPYC).", "RPBE relaxation of an element's crystal in our DFT code, 2 runs (1 atoms): 6 to 9 s each on 8 vCPUs (AMD EPYC).", "searches for lower electronic states, and single points in r²SCAN, PBEsol and RPBE, in our DFT code (112 atoms): 44 s on one H100."]}